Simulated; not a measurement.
{"title": "Diffusion of Nb through Ti₂AlN, by Al vacancies", "series": ["Guests in Ti₂AlN, on the Al site", "Nb in conducting nitrides, on a metal's site"], "method": "Plane-wave PAW DFT in our DFT code, in a neutral periodic cell of the ideal crystal, of fixed size, at 0 K, with no zero-point energy or spin–orbit coupling. The learned potential PET-OMat-S 1.0 proposed starting structures, and gives none of the values. r²SCAN relaxed them with quicker settings: a 2×2×2 k-mesh, a smearing of 0.2 eV, coarser grids, larger cores for a host's late metals, and plane waves that fade out around 390 eV. r²SCAN's energies are single points at those structures, on a 6×6×5 mesh (interpolated from a coarser one) with that cutoff at 510 eV and a search for lower electronic and magnetic states, and are extrapolated from a smearing of 0.1 eV to none. PBEsol, RPBE and optB86b-vdW gave single points on the coarse mesh, with spin only where r²SCAN has moments and with those structures stretched to each one's own lattice, and take r²SCAN's correction for the mesh.", "search": "The potential found 10 forms and tried 36 paths between them. r²SCAN then made 11 relaxations, screened the saddles that could matter by single points, and made 3 climbing-image elastic bands, from bent starts. No saddle's vibrations were calculated. The search allows one vacancy, within 5.9 Å of the guest, and at most one host atom on a wrong site, so it leaves out clusters of vacancies. This is diffusion through the perfect lattice, while in a real film grain boundaries are often much faster.", "definitions": "The migration barrier is the highest saddle of the lowest path found on which the guest can travel without end, over the defect's lowest form. The pair has to travel as a whole, so the vacancy must also get round the guest, or leave it and come back. A binding energy is positive where the two attract. The activation energies are the highest saddle over the lone guest on its site, with and without the cost of making the vacancy, and hold at low temperature while few guests are paired. But where a vacancy costs less than the binding energy, most guests on these sites are paired in equilibrium, so the one with equilibrium vacancies counts from the pair, and equals the migration barrier. Clusters aren't allowed for. A guest that prefers another sort of site has to pay that difference too. A removed host atom joins its own pure element (hexagonal close-packed Ti; face-centred cubic Al; N₂ gas), so energies for different sites aren't for one equilibrium. A relaxation volume is by how much the defect would swell the crystal at a fixed shape (which the bulk modulus also assumes), and directions are on the conventional cell's three axes.", "known_errors": "Against measurements, the main method's activation energies with equilibrium vacancies, taken at a pure element's chemical potential or midway between the two and not at these records' narrower limits, were 51% off on average (2.25 eV, and at worst 101% too high, for Mo in MoSi₂) for 10 cases in TiC, ZrC, NbC, NiAl, MoSi₂, TiSi₂, CoSi₂ and TiN, and 9 were too high. That misses our mark for the values. The other functionals erred alike. The cell's size and the search's limits explain a part. The rest, which wasn't tested, is probably that real samples are off stoichiometry, and diffuse by clusters of defects or along boundaries. So diffusion in a real film may be many decades faster. The barrier wasn't checked apart from the other terms. In tests, a final mesh 1.6 times as dense moved 9 barriers by 0.01 eV on average (0.4% of their size, and 0.03 eV at most), and 21 vacancies' formation energies by 0.03 eV on average (1.4% of their size, and 0.13 eV at most). Cells of twice the size moved 14 barriers by 0.09 eV on average (3.0% of their size, and 0.39 eV at most), and 12 vacancies' formation energies by 0.07 eV on average (2.3% of their size, and 0.29 eV at most). VASP in our DFT code's place moved 7 barriers by 0.01 eV on average (0.3% of their size, and 0.02 eV at most), and 4 vacancies' formation energies by 0.01 eV on average (0.3% of their size, and 0.02 eV at most). The search can miss a lower path or form. Of 53 routes that a test searched again, twice as hard and with other potentials, 4 ended with a saddle or a resting form over 0.1 eV lower, and 2 with one that much higher, by up to 23% of the barrier. Binding energies are less sure in proportion. The denser mesh moved 7 of them by 0.03 eV on average (9% of their size, and 0.06 eV at most), and the larger cells moved 10 by 0.04 eV (10%, and 0.14 eV at most).", "host": {"name": "Ti₂AlN", "structure": "layered MAX phase", "space_group": "P6_3/mmc (194)", "r²SCAN lattice constants, Å": [2.977, 2.977, 13.621], "r²SCAN bulk modulus, GPa": 167, "supercell": "128 sites, at least 11.91 Å from their images", "formation energy, eV per atom": {"r²SCAN": -1.3, "PBEsol": -1.29, "RPBE": -1.07, "optB86b-vdW": -1.28}, "r²SCAN mean Bader charges, e": {"Ti": 1.36, "Al": -0.84, "N": -1.88}}, "values": {"migration barrier, eV": {"r²SCAN": 0.97, "PBEsol": 0.9, "RPBE": 0.85, "optB86b-vdW": 0.85}, "vacancy's formation energy, eV": {"against pure Al": {"r²SCAN": 3.28, "PBEsol": 3.17, "RPBE": 2.95, "optB86b-vdW": 3.13}}, "activation energy with equilibrium vacancies, eV": {"against pure Al": {"r²SCAN": 4.21, "PBEsol": 4.05, "RPBE": 3.78, "optB86b-vdW": 3.97}}, "binding energy of the lowest pair, eV": {"r²SCAN": 0.04, "PBEsol": 0.02, "RPBE": 0.02, "optB86b-vdW": 0.01}, "activation energy at a fixed concentration of vacancies, eV": {"r²SCAN": 0.93, "PBEsol": 0.88, "RPBE": 0.83, "optB86b-vdW": 0.84}, "r²SCAN binding energy of a pair 5.16 Å apart, eV": 0.04, "the path's highest hop that moves the guest": {"in which": "the guest moves 2.91 Å", "its top over the lowest pair, eV": {"r²SCAN": 0.88, "PBEsol": 0.71, "RPBE": 0.74, "optB86b-vdW": 0.7}}, "directions": "That barrier is for travel within the (0 0 1) plane or any equivalent. No way in all three dimensions was established. A vacancy that goes further than 5.9 Å from the guest wasn't tried, and might open more directions at that barrier.", "agreement": "r²SCAN, PBEsol, RPBE and optB86b-vdW put the migration barrier from 0.85 to 0.97 eV, a spread of 12% of r²SCAN's value."}, "rates": {"about": "Each is log₁₀ of a rate in s⁻¹, as ν exp(−E/kT) with that functional's energy. ν is 4.4 THz, the frequency in a sine-shaped well of the limiting hop's r²SCAN height, length and mass. That leaves out the entropy and the number of equivalent hops, which can add two or more decades, and an error of 0.1 eV is 0.75 decades at 400 °C.", "one pair's passages over the highest saddle": {"100 °C": {"r²SCAN": -0.4, "PBEsol": 0.5, "RPBE": 1.2, "optB86b-vdW": 1.1}, "400 °C": {"r²SCAN": 5.4, "PBEsol": 5.9, "RPBE": 6.3, "optB86b-vdW": 6.2}, "800 °C": {"r²SCAN": 8.1, "PBEsol": 8.4, "RPBE": 8.6, "optB86b-vdW": 8.6}}}, "the lowest form, in r²SCAN": {"form": "The guest is on a site of Al, 0.02 Å from its centre. Empty site: Al (5.2 Å from the guest).", "guest's nearest atoms' distances, Å": {"Ti": [2.83, 2.83, 2.83, 2.83, 2.84, 2.84], "Al": [2.95, 2.95, 2.96, 2.96, 2.99, 2.99]}, "guest's Bader charge, e": -0.83, "guest's Bader volume, Å³": 23.3, "guest's moment, μB": 0.01, "relaxation volume, Å³": 2.6, "atoms around the guest (x y z from it, Å)": "Ti 1.46 -0.87 -2.26; Ti 1.47 -0.87 2.26; Ti -0.02 1.70 2.26; Ti -0.02 1.70 -2.26; Ti -1.50 -0.86 2.25; Ti -1.50 -0.86 -2.25; Al 2.95 -0.04 0.00; Al 1.44 2.58 0.00; Al 1.49 -2.56 0.00; Al -1.47 2.57 0.00; Al -1.56 -2.56 0.00; Al -2.99 -0.07 0.00"}, "the highest saddle, in r²SCAN": {"on a hop in which": "an atom of Al moves 3.0 Å", "that atom's nearest atoms' distances, Å": {"Al": [2.55, 2.82], "Ti": [2.63, 2.63, 3.0, 3.0, 3.02, 3.02]}, "guest's nearest atoms' distances, Å": {"Ti": [2.79, 2.79, 2.84, 2.84, 2.85, 2.86], "Al": [2.91, 2.95, 2.96, 2.99, 3.01]}, "guest's moment, μB": 0.0, "relaxation volume, Å³": 4.2, "atoms around the guest (x y z from it, Å)": "Ti -1.42 -0.82 -2.25; Ti -1.42 -0.82 2.25; Ti 0.05 1.73 -2.25; Ti 0.05 1.73 2.25; Ti 1.54 -0.83 -2.25; Ti 1.54 -0.83 2.26; Al -2.91 -0.08 0.00; Al 1.48 2.56 0.00; Al -1.41 2.60 0.00; Al 1.51 -2.59 0.00; Al 3.01 -0.02 0.00"}, "path": {"about": "Energies here are r²SCAN's with the quicker settings, over form A, which is the lowest with the final ones. These hops can be repeated without end, and each round advances the guest by 2.58 Å along [2 1 0] on average.", "forms": {"A": {"energy, eV": 0.0, "form": "The guest is on a site of Al, 0.02 Å from its centre. Empty site: Al (5.2 Å from the guest)."}, "B": {"energy, eV": -0.02, "form": "The guest is on a site of Al, 0.06 Å from its centre. Empty site: Al (5.1 Å from the guest)."}, "C": {"energy, eV": 0.08, "form": "The guest is on a site of Al, 0.04 Å from its centre. Empty site: Al (2.9 Å from the guest)."}}, "hops": [{"from": "B", "to": "C", "in which": "an atom of Al moves 3.0 Å", "top, eV": 0.95}, {"from": "C", "to": "C", "in which": "the guest moves 2.91 Å", "top, eV": 0.89}, {"from": "C", "to": "C", "in which": "an atom of Al moves 2.74 Å", "top, eV": 0.64}, {"from": "C", "to": "B", "in which": "an atom of Al moves 3.0 Å", "top, eV": 0.95}]}, "run_times": ["r²SCAN relaxation of the perfect supercell, in our DFT code (128 atoms): 70 s on 16 vCPUs (AMD EPYC).", "r²SCAN single points at the full cutoff, on the fine mesh with a search for lower electronic states, and on the coarse mesh, in our DFT code, 2 runs (127 to 128 atoms): 373 to 1,413 s each on 32 vCPUs (AMD EPYC).", "single points in PBEsol, RPBE, optB86b-vdW, in our DFT code, 2 runs (127 to 128 atoms): 147 to 1,229 s each on 8 vCPUs (AMD EPYC).", "relaxations of a reference crystal or molecule in each functional, in our DFT code, 10 runs (1 to 8 atoms): 6 to 39 s each on 8 vCPUs (AMD EPYC, Intel Xeon).", "a search for forms and paths with the learned potential PET-OMat-S 1.0, which only proposes structures (127 atoms): 464 s on 8 vCPUs (AMD EPYC).", "a stretch of the search for the lowest path, which is many r²SCAN relaxations and elastic bands, in our DFT code (127 atoms): 332 s on one H100.", "r²SCAN single points at the full cutoff, on the fine mesh with a search for lower electronic states, and on the coarse mesh, in our DFT code, 5 runs (127 to 128 atoms): 41 to 90 s each on one H100.", "single points in PBEsol, RPBE, optB86b-vdW, in our DFT code, 2 runs (127 to 128 atoms): 12 to 63 s each on one H100.", "a search for single sites' forms with the learned potential PET-OMat-S 1.0, which only proposes structures, 2 runs (127 to 128 atoms): 60 to 326 s each on 4 vCPUs (AMD EPYC).", "r²SCAN relaxations of one site, in our DFT code, 2 runs (127 to 128 atoms): 142 to 262 s each on 8 vCPUs (AMD EPYC, AMD EPYC 9755)."]}